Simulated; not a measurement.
{"formula": "AlRhO3", "space_group": "P6_3/mmc", "property": "surface energy and band edges", "of": {"face": "(0 0 0 1)", "terminations": ["O, with Rh at 1.01 Å beneath it as cut", "AlO, with O at 1.93 Å beneath it as cut"]}, "method": {"name": "r²SCAN on a slab", "program": "dft"}, "notes": ["The cut breaks 11.9 Al–O (1.93 Å) bonds per nm², for the two new faces together.", "The slab's two sides differ, so its energy and stress are their means, and any pair of numbers is in the order of the terminations.", "The slab is bare and stoichiometric. A learned potential (PET-OMat) chose its cut.", "The remaining notes are on the crystal's structure and ground state.", "In our tests on compounds of Rh, Ir, Pd, Pt or Au with oxygen or a halogen, the gap in r²SCAN was typically 30 to 50% narrower than HSE06's, which may itself be too wide."], "caution": "Some of these results are doubtful; see the notes after them.", "structure": {"cell": {"a": 3.116, "c": 11.757}, "sites": [["Al", "2c", "1/3", "2/3", 0.25], ["Rh", "2a", 0, 0, 0], ["O", "2b", 0, 0, 0.25], ["O", "4f", "1/3", "2/3", 0.0861]], "relaxed_in": "r²SCAN", "starting_structure": "a calculated one from the Materials Project", "slab": {"atoms": 20, "thickness_A": 23.5, "surface_cell": {"a": 3.12, "b": 3.12, "gamma": 120.0}}}, "values": {"mean_surface_energy_J_per_m2": null, "ionisation_energy_eV": null, "electron_affinity_eV": null}, "ground_state": {"method": "r²SCAN", "program": "dft", "energy_above_hull_meV_per_atom": 39, "magnetic_order": "none"}, "notes_on_the_results": {"notes": ["As cut, the slab has an electric field inside, from a polar cut or from charge that passes between its sides, and it wasn't relaxed. Another termination of this face needn't have one. Such a field tilts a slab's levels, and makes its energy depend on its thickness. So its figures are unreliable, and none is given as a value.", "The remaining notes are on the crystal's structure and ground state.", "The crystal lies 39 meV per atom above another structure of this formula, one from our own calculations in space group P6_3/mmc too but with its atoms arranged differently."], "on_the_method": {"known_error": "None applies, since it gives no value."}}, "run_times": {"this_property": ["The learned potential PET-OMat, first guess at the structure, which DFT may not use (10 atoms): 9 s on 4 vCPUs (AMD EPYC).", "The learned potential PET-OMat, screening and relaxations of candidate slabs, 3 runs (at most 128 atoms): from 58 s (1 face) to 5.3 min (13 faces) on 16 vCPUs, summing to 8.4 min.", "r²SCAN single point, 8 runs: from 6 s (10 atoms, 147 k-points) to 2.2 min (10 atoms, 2,250 k-points) on 4 vCPUs (Intel Xeon), summing to 5.9 min.", "r²SCAN single point, 7 runs (cell with vacuum): from 16 s (80 atoms, 6 k-points) to 5.4 min (60 atoms, 90 k-points) on 16 vCPUs (Intel Xeon), summing to 11 min.", "r²SCAN single point, 5 runs: from 10 s (10 atoms, 1,944 k-points) to 19 s (20 atoms, 28 k-points, cell with vacuum) on 4 vCPUs, summing to 67 s.", "r²SCAN relaxation in a fixed cell, 5 runs (cell with vacuum): from 14 s (40 atoms, 18 k-points, 5 steps) to 2.2 min (120 atoms, 8 k-points, 7 steps) on 16 vCPUs (Intel Xeon), summing to 5.0 min.", "r²SCAN single point with band energies, 3 runs (cell with vacuum): from 37 s (40 atoms, 28 k-points, bands at 37 k-points) to 2.3 min (120 atoms, 15 k-points, bands at 17 k-points) on 16 vCPUs (Intel Xeon), summing to 4.0 min.", "r²SCAN single point with band energies, 2 runs (10 atoms, bands at 1 k-point): 7 s (128 k-points) and 7 s (98 k-points) on 4 vCPUs (Intel Xeon).", "HSE06 single point with band energies (10 atoms, 128 k-points, bands at 6 k-points): 13 s on 16 vCPUs (Intel Xeon).", "HSE06 single point, 3 runs (cell with vacuum): from 29 s (20 atoms, 12 k-points) to 3.1 min (80 atoms, 6 k-points) on 16 vCPUs (Intel Xeon), summing to 4.9 min.", "r²SCAN relaxation in a fixed cell (20 atoms, 18 k-points, cell with vacuum, 5 steps): 17 s on 4 vCPUs (AMD EPYC).", "Together these used 9.5 vCPU-hours.", "These runs were for 5 cuts of its faces together."]}}